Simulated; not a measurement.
{"formula": "Ba3FeN3", "space_group": "P6_3/m", "property": "orbital make-up of the electronic states", "method": {"name": "r²SCAN, with Löwdin's projections of the states", "program": "our DFT code", "known_error": "In our tests on 61 crystals, our DFT code and VASP agreed within 0.05 eV on a centre and 1 point on a share nine times in ten, but another choice of orbitals often changes a share by 10 to 60% of itself, and typically moves a centre by 0.1 eV, or by 0.3 for an early metal's d and 0.7 for a metal's p."}, "notes": ["Our DFT code projects the states on free atoms' orbitals, made orthogonal by Löwdin's method, and our own script averages over energy, so counts and shares are approximate.", "A shell's centre is the mean energy of the middle 80% of its filled states, over all its element's atoms, and its marks are the means around their 10% and 90% points. Its count includes its share of the bonds, so a formally empty shell has one too.", "What a shell has below the lowest energy that is counted, as in the 2s bands of N, O and F, is left out, so its count can be short.", "Energies are from the valence-band top, and states are counted down to −12 eV, or −17 for Ba 5p. A shell may have gaps between its marks, so its centre is a mean and needn't be a level. Weight in a distant band can pull a mark far out, and the centre too.", "The shares of the highest filled and the lowest empty state are means over any states that are degenerate with them. Those within 0.3 eV can differ, since a flatter band nearby can outweigh that state.", "The rest of the states lies in shells that aren't named, such as most elements' outer s, or in no orbital, as between the atoms. Most metals' empty p shells aren't projected on, so their neighbours' counts and shares take in part of that weight.", "The empty d shell of Ba is projected on for the shares, and not for the counts.", "The d shell of Ba is wide enough to take in part of the neighbours' states, so its weight in the filled states can be too high.", "These states are calculated without spin–orbit coupling, which would split Ba 5p.", "The remaining notes are on the crystal's structure and ground state.", "r²SCAN can choose the wrong magnetic order, or give one to a crystal that really has none."], "caution": "The crystal's structure or ground state is in some doubt; see the notes after the results.", "values": {"filled_shells": {"Ba 5p": {"electrons_per_atom": 6.0, "centre_eV": -13.73, "lower_mark_eV": -15.0, "upper_mark_eV": -12.9}, "Fe 3d": {"electrons_per_atom": 6.2, "centre_eV": -3.74, "lower_mark_eV": -5.3, "upper_mark_eV": -1.3}, "N 2p": {"electrons_per_atom": 4.4, "centre_eV": -3.35, "lower_mark_eV": -4.9, "upper_mark_eV": -1.7}}, "shares_within_0.3_eV_of_the_valence_band_top_percent": {"Ba 5d": 59, "N 2p": 10, "Fe 3d": 6, "the rest": 24}, "shares_within_0.3_eV_of_the_conduction_band_bottom_percent": {"Ba 5d": 46, "N 2p": 23, "Fe 3d": 21, "the rest": 11}, "shares_of_the_highest_filled_state_percent": {"Ba 5d": 59, "N 2p": 10, "Fe 3d": 1, "the rest": 29}, "shares_of_the_lowest_empty_state_percent": {"Ba 5d": 42, "N 2p": 23, "Fe 3d": 21, "the rest": 13}}, "structure": {"cell": {"a": 8.103, "c": 5.556}, "sites": [["Ba", "6h", 0.3634, 0.0837, 0.25], ["Fe", "2c", "1/3", "2/3", 0.25], ["N", "6h", 0.1294, 0.6823, 0.25]], "relaxed_in": "r²SCAN", "starting_structure": "a calculated one from the Materials Project"}, "ground_state": {"method": "r²SCAN", "program": "our DFT code", "energy_above_hull_meV_per_atom": 0, "magnetic_order": "antiferromagnetic"}, "notes_on_the_results": {"notes": ["The highest energy at which Ba 5p holds most of the states is −12.74 eV, and the next band begins 7.20 eV above that.", "The remaining notes are on the crystal's structure and ground state.", "Calculated moments can open a gap as narrow as this crystal's in one that is really a metal, as r²SCAN's do in TaSe₂, though a real gap may also be wider."]}, "run_times": {"this_property": ["Our DFT code, r²SCAN single point with density of states, 2 runs (14 atoms, 96 k-points, 640-point k-mesh for the density of states, spin-polarised): 42 to 46 s each on 16 vCPUs (AMD EPYC).", "Of these, the runs added for the analysis of the shells used 11 vCPU-minutes.", "Of these, the runs added for the analysis of the band edges used 12 vCPU-minutes."]}}